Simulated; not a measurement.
{"formula": "CaPdAs", "space_group": "P6_3/mmc", "property": "electric field gradients and quadrupole couplings", "method": {"name": "r²SCAN", "program": "dft", "known_error": "In our tests on 74 crystals, 83 quadrupole couplings of various elements lay typically 10% from the measured ones, and within 25% four times in five, though small ones can be far off."}, "notes": ["The gradients are for atoms at rest. Vzz is the tensor's principal value of largest size. A coupling is the size of eQVzz/h, for the isotope's tabulated quadrupole moment Q (Stone, IAEA, INDC(NDS)-0833, 2021)."], "caution": "Some of these results are doubtful; see the notes after them.", "values": {"sites": {"Ca": {"Vzz_1e21_V_per_m2": -0.4, "asymmetry": 0.0, "isotope": "43Ca", "quadrupole_coupling_size_MHz": 0.392, "highest_NQR_line_MHz": 0.084}, "Pd": {"Vzz_1e21_V_per_m2": null}, "As": {"Vzz_1e21_V_per_m2": -7.07, "asymmetry": 0.0, "Vzz_axis": "along c", "isotope": "75As", "quadrupole_coupling_size_MHz": 53.2, "highest_NQR_line_MHz": 26.6}}}, "structure": {"cell": {"a": 4.23, "c": 8.278}, "sites": [["Ca", "2a", 0, 0, 0], ["Pd", "2c", "1/3", "2/3", 0.25], ["As", "2d", "1/3", "2/3", 0.75]], "relaxed_in": "r²SCAN", "starting_structure": "a calculated one from the Alexandria database"}, "ground_state": {"method": "r²SCAN", "program": "dft", "energy_above_hull_meV_per_atom": 10, "magnetic_order": "none"}, "notes_on_the_results": {"notes": ["In 10²¹ V/m², Vzz comes out as +5.72 (asymmetry 0.00) at Pd. That isn't given as a value, since it's what is left of large parts that cancel, on which our codes have disagreed.", "At As, a coarser mesh of k-points changes the gradient by 15%.", "By Löwdin's projections, As's p orbital along the axis of Vzz holds 1.44 electrons, and the two across it 1.28 each on average. These counts move charge from anions to cations, so they compare only between sites with like neighbours, and to about 0.03 electron. In our tests an imbalance of under 0.2 electron followed the gradient poorly.", "At Ca, a coarser mesh of k-points may change the gradient by up to a quarter, or by 0.04 × 10²¹ V/m² where it is small.", "The remaining notes are on the crystal's structure and ground state.", "The crystal lies 10 meV per atom above another structure of this formula, one built by analogy with a form of BaPdAs, in space group P-6m2."]}, "run_times": {"this_property": ["r²SCAN single point with electric field gradients, 2 runs (6 atoms): 34 s (1,800 k-points) and 50 s (3,610 k-points) on 4 vCPUs (Intel Xeon).", "r²SCAN single point (6 atoms, 864 k-points): 22 s on 4 vCPUs (Intel Xeon).", "Together these used 7.1 vCPU-minutes."]}}